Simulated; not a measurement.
{"formula": "BaCeAg2Cl8", "space_group": "P-1", "property": "effective masses", "method": {"name": "r²SCAN+rVV10 without spin–orbit coupling or phonons, as the bare bands' conductivity masses, averaged over each edge's carriers at 300 K", "program": "The DFT code and BoltzTraP2 26.3.1"}, "notes": ["A carrier's mass is the harmonic mean over directions.", "The distance to the next band is the least at one k-point, among the states within 0.1 eV of the edge.", "A density-of-states mass gives the effective density of states at 300 K, and can lie under the conductivity mass where a band isn't parabolic.", "Values are capped at 50 mₑ. A heavier mass is only rough, and the interpolation's noise can make it far too light.", "Coordinates of k are in the reciprocal axes of the conventional cell.", "The remaining notes are on the crystal's structure and ground state.", "r²SCAN+rVV10 puts Cu's and Ag's filled d levels too high, so such a compound's gap is typically 1 to 2 eV too narrow, and can close."], "caution": "Some of these results are doubtful; see the notes after them.", "structure": {"cell": {"a": 4.847, "b": 6.902, "c": 9.797, "alpha": 83.8, "beta": 88.99, "gamma": 76.77}, "sites": [["Ag", "2i", 0.3976, 0.4475, 0.2073], ["Ba", "1a", 0, 0, 0], ["Ce", "1b", 0, 0, 0.5], ["Cl", "2i", 0.0588, 0.7435, 0.7436], ["Cl", "2i", 0.066, 0.7577, 0.2979], ["Cl", "2i", 0.4377, 0.2316, 0.4738], ["Cl", "2i", 0.4059, 0.2822, 0.9723]], "relaxed_in": "r²SCAN+rVV10", "starting_structure": "a calculated one from the Alexandria database"}, "values": {"electron_mass_mₑ": 24, "electron_masses_by_direction_mₑ": {"along a": 8.3, "at 6° from the normal to the ac plane": "over 50", "normal to the ab plane": "over 50"}, "electron_density_of_states_mass_mₑ": 20, "effective_density_of_conduction_states_at_300_K_per_cm3": 2.2e+21, "conduction_bottom_at": "zone-boundary point k = (0.5, 0.5, 0)", "distance_to_the_next_conduction_band_eV": 0.01, "hole_mass_mₑ": 3.2, "hole_masses_by_direction_mₑ": {"at 24° from [10−1]": 1.4, "at 17° from b": 5.2, "at 22° from [1−11]": 25}, "hole_density_of_states_mass_mₑ": 5.9, "effective_density_of_valence_states_at_300_K_per_cm3": 3.6e+20, "valence_top_at": "zone-boundary point k = (0.5, 0, 0)", "distance_to_the_next_valence_band_eV": 0.05}, "ground_state": {"method": "r²SCAN+rVV10", "program": "dft", "energy_above_hull_meV_per_atom": 70, "magnetic_order": "none"}, "notes_on_the_results": {"notes": ["The conduction band comes within 0.02 eV of its bottom at the zone-boundary point k = (0.5, 0, 0) too.", "Electrons, whose edge lies at the zone-boundary point k = (0.5, 0.5, 0): 8.34 mₑ along a, 200 at 6° from the normal to the ac plane and 2400 normal to the ab plane, with a harmonic mean of 23.9. Their band comes within 0.02 eV of that edge at the zone-boundary point k = (0.5, 0, 0), where the gap counts as direct. Their density-of-states mass, with all bands and valleys, is 19.6 mₑ. At the edge's own wavevector, the next band lies 0.04 eV higher. Among the states within 0.1 eV of the edge, that vertical distance falls to about 0.01 eV.", "HSE06 puts the conduction bottom at zone-boundary point k = (0, 0.5, 0), so the electrons' masses may differ from these.", "The gap of these bands, 0.41 eV, is well under HSE06's with spin–orbit coupling, 1.19, so their edges may be other states than the real ones, or have other shapes.", "The conduction band may be cerium's 4f, which r²SCAN misplaces.", "The remaining notes are on the crystal's structure and ground state.", "The crystal's relaxation moved far from the starting structure."], "on_the_method": {"known_error": "We have no test on bands as narrow as its electrons' and holes', whose masses depend strongly on the functional, and whose real carriers often hop as small polarons."}}, "run_times": {"this_property": ["r²SCAN+rVV10 single point with band energies, 5 runs (12 atoms, 80 k-points): from 12 s (bands at 91 k-points) to 37 s (bands at 320 k-points) on 16 vCPUs (Intel Xeon), summing to 1.9 min.", "BoltzTraP2, band interpolation and Boltzmann transport (12 atoms, 11 bands, 619 irreducible k-points): 19 s on 4 vCPUs (AMD EPYC).", "Together these used 32 vCPU-minutes."]}}